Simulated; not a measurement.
{"formula": "K2LaCeTe4", "space_group": "P2/m", "property": "electric field gradients and quadrupole couplings", "method": {"name": "r²SCAN+rVV10", "program": "dft", "known_error": "In our tests on 74 crystals, none a known magnet or with a U, 83 quadrupole couplings lay typically 10% from the measured ones, but small ones can be far off, and in four salts with nearly degenerate d orbitals Fe's Mössbauer splittings were mostly 1.6 to 3 times too large."}, "notes": ["The gradients are for atoms at rest. Vzz is the tensor's principal value of largest size. A coupling is the size of eQVzz/h, for the isotope's tabulated quadrupole moment Q (Stone, IAEA, INDC(NDS)-0833, 2021). A site's number counts its element's sites in the structure's order.", "Spin–orbit coupling is left out, which can move the gradients at and beside Ce and Te. In our tests it moved some heavy elements' by next to nothing, and Bi's in Bi₂Se₃ by over half.", "The gradients are those of the magnetic state, whose order, uneven filling of the orbitals or slight distortion can give a site a gradient or an asymmetry that the structure's symmetry forbids. Where it makes a site's atoms differ, the largest is given. An NQR line leaves out the hyperfine field of that order, which would split it.", "The remaining notes are on the crystal's structure and ground state.", "r²SCAN leaves the 4f electron of trivalent Ce at the Fermi level, which can make an insulator a metal. A partly filled 4f shell has several states in r²SCAN, and a calculation can end in one that is up to 0.1 eV per atom above the lowest.", "r²SCAN+rVV10 can choose the wrong magnetic order, or give one to a crystal that really has none."], "caution": "The crystal's structure or ground state is in some doubt; see the notes after the results.", "values": {"sites": {"K1": {"Vzz_1e21_V_per_m2": -0.6, "asymmetry": 0.06, "isotope": "39K", "quadrupole_coupling_size_MHz": 0.882, "highest_NQR_line_MHz": 0.441}, "K2": {"Vzz_1e21_V_per_m2": -0.63, "asymmetry": 0.07, "isotope": "39K", "quadrupole_coupling_size_MHz": 0.922, "highest_NQR_line_MHz": 0.461}, "La": {"Vzz_1e21_V_per_m2": 1.81, "asymmetry": 0.15, "Vzz_axis": "at 53° to its shortest bond (to Te)", "isotope": "139La", "quadrupole_coupling_size_MHz": 9.01, "highest_NQR_line_MHz": 1.93}, "Ce": {"Vzz_1e21_V_per_m2": null}, "Te1": {"Vzz_1e21_V_per_m2": 0.79, "asymmetry": 0.69}, "Te2": {"Vzz_1e21_V_per_m2": -0.78, "asymmetry": 0.04}}}, "structure": {"cell": {"a": 8.081, "b": 4.666, "c": 8.51, "beta": 108.45}, "sites": [["K", "1a", 0, 0, 0], ["K", "1e", 0.5, 0.5, 0], ["La", "1f", 0, 0.5, 0.5], ["Ce", "1g", 0.5, 0, 0.5], ["Te", "2m", 0.2421, 0, 0.7202], ["Te", "2n", 0.2624, 0.5, 0.281]], "relaxed_in": "r²SCAN+rVV10", "starting_structure": "a calculated one from the Alexandria database"}, "ground_state": {"method": "r²SCAN+rVV10", "program": "dft", "energy_above_hull_meV_per_atom": 0, "magnetic_order": "antiferromagnetic"}, "notes_on_the_results": {"notes": ["In 10²¹ V/m², Vzz comes out as +1.24 (asymmetry 0.10) at Ce. That isn't given as a value, since the f shell may be partly filled, and this calculation can't be relied on for which of its orbitals are filled.", "The remaining notes are on the crystal's structure and ground state.", "Beside the open 4f shell of trivalent Ce, the gap in r²SCAN+rVV10 usually opens at the 4f levels, and one of this size was typically a third of HSE06's in our tests."]}, "run_times": {"this_property": ["r²SCAN+rVV10 single point with electric field gradients (16 atoms, 64 k-points, spin-polarised): 2.4 min on 16 vCPUs (Intel Xeon)."]}}